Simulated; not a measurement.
{"step": "SiHCl3* → SiHCl2* + Cl*", "covered_by": "Si*, 18 in the cell, or 11.8 a nm²", "face": "TaSi₂(10-12)", "about": "Part of a network of reactions for the thermal atomic layer deposition of TaSi2 on itself. The slab was cut from the crystal at rev-vdW-DF2's lattice (a = 4.800, c = 6.586 Å), and is 7.6 Å thick, with its lowest 52% of atoms held and Si outermost. In rev-vdW-DF2 it had the lowest surface energy of 24 endings of 6 low-index faces that aren't polar, each in its smallest cell, at chemical potentials midway between those of the film's equilibria with its two neighbouring solids. In rev-vdW-DF2's tests of this slab with Cl, CO and an adatom, a finer k-mesh than the energies' moved an energy of adsorption by up to 0.009 eV (0.6%), a wider cell (where the site was the same) by 0.01 eV (0.7%), and more held layers by 0.06 eV (3.8%), where the percentages are of those energies' mean size.", "method": "Plane-wave PAW DFT in our DFT code. rev-vdW-DF2 made the structures and vibrations, from starts that learned potentials proposed, and r²SCAN+rVV10, optB88-vdW and RPBE are single points on those structures. optB88-vdW is close kin to rev-vdW-DF2, so their agreement shows little. RPBE has no dispersion, so it binds large fragments too weakly, to the slab and to each other. A star marks what is adsorbed. Energies are electronic, with no zero-point energy unless they say so. PET-MAD ran with D3 dispersion. The slab is Ta27Si60, with its lowest 45 atoms held, in a cell of 1.53 nm² by 27.5 Å, with a dipole correction. Its k-mesh is 2×2 shifted for structures and 3×3 shifted for energies, which are extrapolated from a Gaussian smearing of 0.2 eV. Each energy had a search for lower electronic states. rev-vdW-DF2's also tested for a magnet, and the other methods have spin only where it found one. In a bond or a structure the slab's atoms are marked (s) and the layer's (l), and z is from the slab's highest atom under the layer alone. Atoms count as bonded within 1.22 times the sum of their covalent radii plus 0.1 Å, and hollows of different stacking aren't told apart. Wavenumbers are with the slab held still, so by the reduced mass the stretch of a bond to one of its atoms is too low, by up to about half where that atom is much the lighter. The layer is held still too, so the stretch of a heavy atom's bond to one of its light atoms can be several times too low. The layer serves as the surface. Its atoms stay near their places in the lowest arrangement found in which all touch the slab, and none of the slab's moves by over about 1.8 Å. Each energy is taken against that layer alone. Whatever the equation names is added to the whole layer. Whether such a layer would form, or last at a process's temperature, isn't tested here. Each reactant and product is at its lowest found, in a cell of its own with the whole layer. But SiHCl3* was sought by landing the free molecule, so a lower form may lie behind a barrier. A path may pass through such a form, and the values still count from the given one.", "the_layer_alone_in_rev-vdW-DF2": {"copies_by_their_bonds": {"Si to 1 Si and 1 Ta": 5, "Si to 3 Si and 1 Ta": 4, "Si to 2 Si and 2 Ta": 4, "Si to 1 Si": 2, "Si to 4 Si and 2 Ta": 1, "Si to 1 Si and 2 Ta": 1, "no bond to the slab": 1}, "contacts_of_bonding_length_between_copies": {"Si–Si": 20}, "it_rebuilds_the_face": "It moves atoms of the slab by up to about 1.6 Å."}, "search": "The learned potential PET-MAD began 18 scans and 40 guesses with the bonds half made, and refined the lowest. DFT tried 2 of its lowest paths, and a lower one may exist. Moves between sites are taken to be faster than the step.", "known_errors": ["Against 15 barriers of small molecules on Ru, Rh, Ir and NiAl, derived from measurements (three are those of functionals that match molecular beams, one of them RPBE), the mean absolute error was 0.41 eV (46% of the mean size) in rev-vdW-DF2, 0.50 (55%) in r²SCAN+rVV10, 0.35 (39%) in optB88-vdW and 0.16 (18%) in RPBE. On average rev-vdW-DF2 put the 7 from the gas 0.56 eV (77%) too low, the 5 splittings on the surface 0.29 eV (31%) too low and the 3 recombinations 0.28 eV (22%) too high. In rev-vdW-DF2, 29 differences between them of over 0.2 eV (0.87 on average) were 58% off, and 86% had the right sign. So rev-vdW-DF2 missed our pass mark (0.2 eV and 25%, with differences under 50% off and 85% right in sign). RPBE met it. Trends between faces are barely tested. No measured case had a halogen, a precursor or a large ligand, or was on Mo or a silicide.", "That check is of clean faces. Among spectators only two values were checked, water's binding among O on Ru and CO's barrier to burning among O on Rh (with 0.44 of a layer, against the measured 0.5), and the mean absolute error was 0.18 eV (20% of the mean size) in rev-vdW-DF2, 0.33 (37%) in r²SCAN+rVV10, 0.18 (21%) in optB88-vdW and 0.27 (30%) in RPBE. These are too few for a pass.", "A lower arrangement may exist. A fragment that is no step's reactant has seldom had such a start.", "Of 161 random states and tops on covered faces, a search twice as long from another seed found one lower by over 0.1 eV for 29 (18%), by 1.12 eV at most, and only a higher one for 25. It found one for 1 of the 2 that had none.", "In 14 random cases with no spin in the narrower cells, VASP's r²SCAN+rVV10 gave the saddles' heights over their two ends within 0.008 eV of this program's on average (1.0% of their mean size), and 0.04 eV at worst."], "outcome": "The top is a saddle that was converged on DFT's forces, with a negative curvature along its mode. DFT relaxations from its two sides gave the structures before and after it. Those could stop at 0.05 eV/Å, so either may be a shelf and no true minimum.", "top_above_the_reactants_eV": {"covered": {"rev-vdW-DF2": 0.57, "r²SCAN+rVV10": 0.68, "optB88-vdW": 0.59, "RPBE": 0.98, "range": "0.41 eV, 58% of their mean size (0.11 eV without RPBE)"}}, "top_above_the_free_molecule_eV": {"covered": {"rev-vdW-DF2": 0.08, "r²SCAN+rVV10": 0.19, "optB88-vdW": -0.02, "RPBE": 1.28, "range": "1.30 eV, 331% of their mean size (0.21 eV without RPBE)", "signs": "too near zero to tell"}, "clean": {"r²SCAN+rVV10": 0.13, "optB88-vdW": 0.03, "RPBE": 0.86}}, "top_above_the_products_eV": {"covered": {"rev-vdW-DF2": 1.64, "r²SCAN+rVV10": 1.85, "optB88-vdW": 1.63, "RPBE": 2.2, "range": "0.57 eV, 31% of their mean size (0.22 eV without RPBE)"}}, "reaction_energy_eV": {"covered": {"rev-vdW-DF2": -1.07, "r²SCAN+rVV10": -1.17, "optB88-vdW": -1.04, "RPBE": -1.22, "range": "0.18 eV, 16% of their mean size (0.13 eV without RPBE)", "signs": "agree"}}, "rise_of_the_top_from_the_clean_face_eV": {"optB88-vdW": -0.04, "RPBE": 0.42, "signs": "differ"}, "rates": {"about": "By transition-state theory, at kT/h over the highest in free energy of the top and the two sides, with no tunnelling, diffusion or count of equivalent paths. Where two fragments meet, a constant is per site, and is to be multiplied by both coverages. The adsorbate's atoms vibrate harmonically on a rigid slab, with imaginary modes and those under 50 cm⁻¹ raised to that, which understates the entropy of what is loosely bound. They leave out the layer's own vibrations and the entropy of its arrangements.", "°C": [200, 300, 400], "forward": {"rev-vdW-DF2_zero_point_change_to_the_top_eV": -0.02, "rev-vdW-DF2_prefactor_over_the_top_at_300_°C_per_s": "1.0e+12", "log10_rate_constant_per_s": {"rev-vdW-DF2": [6.1, 7.2, 7.9], "r²SCAN+rVV10": [4.9, 6.2, 7.1], "optB88-vdW": [5.9, 7.0, 7.8], "RPBE": [1.7, 3.6, 4.8], "range": [4.4, 3.6, 3.1], "range_without_RPBE": [1.2, 1.0, 0.8]}}, "backward": {"rev-vdW-DF2_zero_point_change_to_the_top_eV": -0.01, "rev-vdW-DF2_prefactor_over_the_top_at_300_°C_per_s": "2.6e+12", "log10_rate_constant_per_s": {"rev-vdW-DF2": [-5.0, -1.9, 0.2], "r²SCAN+rVV10": [-7.2, -3.8, -1.3], "optB88-vdW": [-4.9, -1.8, 0.3], "RPBE": [-11.0, -6.9, -4.0], "range": [6.1, 5.1, 4.3], "range_without_RPBE": [2.3, 2.0, 1.6]}}, "from_the_gas": {"about": "Of an ideal gas that is trapped at every collision, and then either leaves or takes this step, on 15 sites a nm².", "collisions_per_site_and_s_at_10_Pa": [6900.0, 6300.0, 5800.0], "log10_chance_per_collision": {"rev-vdW-DF2": [-5.1, -4.8, -4.5], "r²SCAN+rVV10": [-6.3, -5.7, -5.3], "optB88-vdW": [-4.1, -3.9, -3.8], "RPBE": [-17.9, -15.4, -13.5], "range": [13.8, 11.5, 9.7], "range_without_RPBE": [2.2, 1.8, 1.5]}}}, "in_rev-vdW-DF2": {"apart": {"SiHCl3*": "no bond to the slab", "Cl*": "Cl to 1 Si", "SiHCl2*": "Si to 1 Si"}, "along_the_path": {"before": {"eV_against_the_top_on_the_structures_mesh": -0.54, "parting_Si2–Cl4_Å": 2.05, "bonded": "no bond to the slab"}, "top": {"eV_against_the_top_on_the_structures_mesh": 0.0, "parting_Si2–Cl4_Å": 2.21, "bonded": "Si to 1 Si"}, "after": {"eV_against_the_top_on_the_structures_mesh": -0.36, "parting_Si2–Cl4_Å": 3.15, "bonded": "Si to 1 Si; Cl to 1 Si"}}, "at_the_top": {"bonds_to_the_slab_Å": {"Si2–Si(l)": [2.52]}, "own_bonds_Å": {"Cl1–Si2": 2.1, "Si2–H3": 1.48, "Si2–Cl4": 2.21, "Si2–Cl5": 2.21}, "bader_charge_e": -0.42, "bader_charges_e": {"Cl1": -0.74, "Si2": 2.37, "H3": -0.61, "Cl4": -0.71, "Cl5": -0.73}, "work_function_eV": {"the_layer_alone": 4.92, "with_it": 5.27}, "wavenumbers_cm-1": "50i 35 43 50 88 96 134 147 205 323 384 470 736 928 2174", "structure_Å": "Cl1 0.00 0.00 2.67; Si2 -0.95 -1.87 2.53; H3 -1.33 -2.14 3.94; Cl4 0.63 -3.40 2.63; Cl5 -3.08 -1.62 2.00; Si(l) -0.58 -2.30 0.08"}}, "notes": ["SiHCl3* is taken as it lands from the gas, with no full bond from its Si to the slab. A form with one may be much lower, and may be the one in which it lands on another face.", "In RPBE the reactant lies above the free molecule at this structure, so barriers and rates from that state mean little there."], "run_times": ["a search for a fragment's layers with the learned potential PET-MAD (120 atoms): 3,167 s on 16 vCPUs (AMD EPYC).", "anneals by molecular dynamics, and relaxations with a learned potential, and not DFT (105 atoms): 94 s on one shared H100.", "relaxations with a learned potential, and not DFT (105 atoms): 2 s on one shared H100.", "rev-vdW-DF2 relaxation of a slab in our DFT code, 4 runs (105 atoms): 73 to 184 s each on 16 vCPUs (AMD EPYC).", "rev-vdW-DF2 single point on a slab in our DFT code, with a search for lower electronic states, 4 runs (105 to 110 atoms): 32 to 478 s each on 16 vCPUs (AMD EPYC, Intel Xeon).", "a search for a fragment's poses with the learned potential PET-MAD (110 atoms): 705 s on 16 vCPUs (AMD EPYC).", "a search for a step's saddles with the learned potential PET-MAD (110 atoms): 1,914 s on 16 vCPUs (Intel Xeon).", "rev-vdW-DF2 search for a saddle and its ends in our DFT code, with the learned potential PET-MAD choosing the steps (110 atoms): 1,174 s on 16 vCPUs (AMD EPYC).", "r²SCAN+rVV10 single point on a slab in our DFT code, with a search for lower electronic states, 2 runs (105 to 110 atoms): 331 to 628 s each on 16 vCPUs (Intel Xeon).", "optB88-vdW single point on a slab in our DFT code, with a search for lower electronic states, 2 runs (105 to 110 atoms): 74 to 283 s each on 16 vCPUs (AMD EPYC, Intel Xeon).", "RPBE single point on a slab in our DFT code, with a search for lower electronic states, 2 runs (105 to 110 atoms): 79 to 123 s each on 16 vCPUs (AMD EPYC, Intel Xeon).", "rev-vdW-DF2 force constants of an adsorbate by finite differences in our DFT code (110 atoms): 604 s on 16 vCPUs (AMD EPYC)."]}